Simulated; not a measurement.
{"series": "H that takes the H off one passivated site (at H114, a dangling bond on Si, backed by one Ge, one O and one Si) in a stack of HfO₂/SiO₂ on Si₀.₅Ge₀.₅(001), by that H", "what_changes": "that H", "about": "These values are gathered from the members' own records, and the series may have further members that aren't given here. A pair of members is compared in the methods that have both. The methods disagree on it if two put it in opposite orders, each by more than any stated margin, and it's otherwise too close to tell if one is within that margin. Signs are counted likewise. A percentage is null where the mean size is within the margin. Agreement between methods doesn't show that they're right.", "quantities": [{"quantity": "the barrier from the start, in eV", "methods_and_checks": ["Plane-wave PAW DFT, with waves that fade out about a cutoff of 510 eV and end at 561, the one k-point (¼, ¼, ¼) and 0.01 eV of Gaussian smearing. A learned potential proposed each route, and r²SCAN and HSE06 each relaxed its ends and its elastic band, unless a member's note says otherwise. The other hybrids are single points on HSE06's path, and the other functionals on r²SCAN's. Each member has its own lowest route, so the partner atoms can differ, as well as what the series changes. A route has a start and an end. Each is this route's own local minimum, with the reactants or the products side by side, and their lowest form can lie well under it. A site alone was relaxed once from the clean stack's structure, with no search for lower forms. Against 10 measured activation energies of H₂'s reaction with dangling bonds and of the H's loss, with zero-point terms, HSE06 was 0.35 eV off on average (16% of their size). That missed our marks, but beat predicting no change between like cases. The others' mean misses were: HISS 0.36 eV (17%), r²SCAN 0.39 eV (18%). At the Si and Ge of a channel, its barriers counted from H₂ in the gas were on average 0.33 eV too low (21%), and its energies to free an H atom 0.48 eV too high (18%). Some of the measured barriers count from H₂ dissolved in the oxide, which could move that first error by 0.1 eV (6%) either way. Those are all in Si, SiGe, SiC or SiO₂, and no other material's, passivant's or step's energy was checked. For HfO₂/SiO₂ on Si₀.₅Ge₀.₅(001), the HSE06 barrier for holes from amorphous HfO₂ into amorphous SiO₂, as a mean over its interfaces, is 0.54 eV (53%) under the median of 2 laboratories' measurements. For HfO₂/SiO₂ on Si₀.₅Ge₀.₅(001), the HSE06 barrier for electrons from Si₀.₅Ge₀.₅ into amorphous SiO₂, as a mean over its interfaces, is 0.75 eV (24%) under one laboratory's measurement. "], "members": [{"member": "H in a bond of the channel, with the charge +1", "note": "The step is Si–H + H in a bond of the channel → bare Si + H₂, in a cell of charge +1.", "HSE06": 1.22, "HISS": 1.37, "r²SCAN": 1.19}, {"member": "H in a bond of the channel, with the charge −1", "note": "The step is Si–H + H in a bond of the channel → bare Si + H₂, in a cell of charge −1. In r²SCAN H291 starts on Si1 alone, and not midway in a bond. HSE06 gave no path of its own. Its end relaxed to quite another structure. The hybrids' values are single points on r²SCAN's path.", "HSE06": 1.5, "HISS": 1.76, "r²SCAN": 1.4}, {"member": "a proton on an anion", "note": "The step is Si–H + H on an anion → bare Si + H₂, in a cell of charge +1. In r²SCAN another route's start, with the reactants placed otherwise, lies 0.34 eV under this one's, so the barrier from there is that much higher.", "HSE06": 0.9, "HISS": 1.06, "r²SCAN": 0.75}], "agreement": {"margin": 0.05, "all methods": {"on_each_member's_sign": {"agree": 3, "disagree": 0}, "on_each_pair's_order": {"agree": 3, "disagree": 0}}, "HISS against HSE06": {"on_each_member's_sign": {"agree": 3, "disagree": 0}, "on_each_pair's_order": {"agree": 3, "disagree": 0}, "mean_difference": 0.19, "mean_absolute_difference_as_percent_of_the_mean_size": 15.7, "mean_absolute_difference_in_changes_between_members_as_percent_of_their_mean_size": 18.3}, "r²SCAN against HSE06": {"on_each_member's_sign": {"agree": 3, "disagree": 0}, "on_each_pair's_order": {"agree": 3, "disagree": 0}, "mean_difference": -0.0933, "mean_absolute_difference_as_percent_of_the_mean_size": 7.7, "mean_absolute_difference_in_changes_between_members_as_percent_of_their_mean_size": 20.0}}}, {"quantity": "the reverse barrier, in eV", "methods_and_checks": ["Plane-wave PAW DFT, with waves that fade out about a cutoff of 510 eV and end at 561, the one k-point (¼, ¼, ¼) and 0.01 eV of Gaussian smearing. A learned potential proposed each route, and r²SCAN and HSE06 each relaxed its ends and its elastic band, unless a member's note says otherwise. The other hybrids are single points on HSE06's path, and the other functionals on r²SCAN's. Each member has its own lowest route, so the partner atoms can differ, as well as what the series changes. A route has a start and an end. Each is this route's own local minimum, with the reactants or the products side by side, and their lowest form can lie well under it. A site alone was relaxed once from the clean stack's structure, with no search for lower forms. Against 10 measured activation energies of H₂'s reaction with dangling bonds and of the H's loss, with zero-point terms, HSE06 was 0.35 eV off on average (16% of their size). That missed our marks, but beat predicting no change between like cases. The others' mean misses were: HISS 0.36 eV (17%), r²SCAN 0.39 eV (18%). At the Si and Ge of a channel, its barriers counted from H₂ in the gas were on average 0.33 eV too low (21%), and its energies to free an H atom 0.48 eV too high (18%). Some of the measured barriers count from H₂ dissolved in the oxide, which could move that first error by 0.1 eV (6%) either way. Those are all in Si, SiGe, SiC or SiO₂, and no other material's, passivant's or step's energy was checked. For HfO₂/SiO₂ on Si₀.₅Ge₀.₅(001), the HSE06 barrier for holes from amorphous HfO₂ into amorphous SiO₂, as a mean over its interfaces, is 0.54 eV (53%) under the median of 2 laboratories' measurements. For HfO₂/SiO₂ on Si₀.₅Ge₀.₅(001), the HSE06 barrier for electrons from Si₀.₅Ge₀.₅ into amorphous SiO₂, as a mean over its interfaces, is 0.75 eV (24%) under one laboratory's measurement. "], "members": [{"member": "H in a bond of the channel, with the charge +1", "note": "The step is Si–H + H in a bond of the channel → bare Si + H₂, in a cell of charge +1.", "HSE06": 0.89, "HISS": 0.96, "r²SCAN": 0.92}, {"member": "H in a bond of the channel, with the charge −1", "note": "The step is Si–H + H in a bond of the channel → bare Si + H₂, in a cell of charge −1. In r²SCAN H291 starts on Si1 alone, and not midway in a bond. HSE06 gave no path of its own. Its end relaxed to quite another structure. The hybrids' values are single points on r²SCAN's path.", "HSE06": 0.62, "HISS": 0.73, "r²SCAN": 0.54}, {"member": "a proton on an anion", "note": "The step is Si–H + H on an anion → bare Si + H₂, in a cell of charge +1. In r²SCAN another route's start, with the reactants placed otherwise, lies 0.34 eV under this one's, so the barrier from there is that much higher.", "HSE06": 0.68, "HISS": 0.78, "r²SCAN": 0.71}], "agreement": {"margin": 0.05, "all methods": {"on_each_member's_sign": {"agree": 3, "disagree": 0}, "on_each_pair's_order": {"agree": 2, "disagree": 0, "too_close_to_tell": 1}}, "HISS against HSE06": {"on_each_member's_sign": {"agree": 3, "disagree": 0}, "on_each_pair's_order": {"agree": 2, "disagree": 0, "too_close_to_tell": 1}, "mean_difference": 0.0933, "mean_absolute_difference_as_percent_of_the_mean_size": 12.8, "mean_absolute_difference_in_changes_between_members_as_percent_of_their_mean_size": 14.8}, "r²SCAN against HSE06": {"on_each_member's_sign": {"agree": 3, "disagree": 0}, "on_each_pair's_order": {"agree": 3, "disagree": 0}, "mean_difference": -0.00667, "mean_absolute_difference_as_percent_of_the_mean_size": 6.4, "mean_absolute_difference_in_changes_between_members_as_percent_of_their_mean_size": 40.7}}}, {"quantity": "the reaction energy, in eV", "methods_and_checks": ["Plane-wave PAW DFT, with waves that fade out about a cutoff of 510 eV and end at 561, the one k-point (¼, ¼, ¼) and 0.01 eV of Gaussian smearing. A learned potential proposed each route, and r²SCAN and HSE06 each relaxed its ends and its elastic band, unless a member's note says otherwise. The other hybrids are single points on HSE06's path, and the other functionals on r²SCAN's. Each member has its own lowest route, so the partner atoms can differ, as well as what the series changes. A route has a start and an end. Each is this route's own local minimum, with the reactants or the products side by side, and their lowest form can lie well under it. A site alone was relaxed once from the clean stack's structure, with no search for lower forms. Against 10 measured activation energies of H₂'s reaction with dangling bonds and of the H's loss, with zero-point terms, HSE06 was 0.35 eV off on average (16% of their size). That missed our marks, but beat predicting no change between like cases. The others' mean misses were: HISS 0.36 eV (17%), r²SCAN 0.39 eV (18%). At the Si and Ge of a channel, its barriers counted from H₂ in the gas were on average 0.33 eV too low (21%), and its energies to free an H atom 0.48 eV too high (18%). Some of the measured barriers count from H₂ dissolved in the oxide, which could move that first error by 0.1 eV (6%) either way. Those are all in Si, SiGe, SiC or SiO₂, and no other material's, passivant's or step's energy was checked. For HfO₂/SiO₂ on Si₀.₅Ge₀.₅(001), the HSE06 barrier for holes from amorphous HfO₂ into amorphous SiO₂, as a mean over its interfaces, is 0.54 eV (53%) under the median of 2 laboratories' measurements. For HfO₂/SiO₂ on Si₀.₅Ge₀.₅(001), the HSE06 barrier for electrons from Si₀.₅Ge₀.₅ into amorphous SiO₂, as a mean over its interfaces, is 0.75 eV (24%) under one laboratory's measurement. "], "members": [{"member": "H in a bond of the channel, with the charge +1", "note": "The step is Si–H + H in a bond of the channel → bare Si + H₂, in a cell of charge +1.", "HSE06": 0.33, "HISS": 0.41, "r²SCAN": 0.27}, {"member": "H in a bond of the channel, with the charge −1", "note": "The step is Si–H + H in a bond of the channel → bare Si + H₂, in a cell of charge −1. In r²SCAN H291 starts on Si1 alone, and not midway in a bond. HSE06 gave no path of its own. Its end relaxed to quite another structure. The hybrids' values are single points on r²SCAN's path.", "HSE06": 0.88, "HISS": 1.03, "r²SCAN": 0.86}, {"member": "a proton on an anion", "note": "The step is Si–H + H on an anion → bare Si + H₂, in a cell of charge +1. In r²SCAN another route's start, with the reactants placed otherwise, lies 0.34 eV under this one's, so the barrier from there is that much higher.", "HSE06": 0.23, "HISS": 0.28, "r²SCAN": 0.04}], "agreement": {"margin": 0.05, "all methods": {"on_each_member's_sign": {"agree": 2, "disagree": 0, "too_close_to_tell": 1}, "on_each_pair's_order": {"agree": 3, "disagree": 0}}, "HISS against HSE06": {"on_each_member's_sign": {"agree": 3, "disagree": 0}, "on_each_pair's_order": {"agree": 3, "disagree": 0}, "mean_difference": 0.0933, "mean_absolute_difference_as_percent_of_the_mean_size": 19.4, "mean_absolute_difference_in_changes_between_members_as_percent_of_their_mean_size": 15.4}, "r²SCAN against HSE06": {"on_each_member's_sign": {"agree": 2, "disagree": 0, "too_close_to_tell": 1}, "on_each_pair's_order": {"agree": 3, "disagree": 0}, "mean_difference": -0.09, "mean_absolute_difference_as_percent_of_the_mean_size": 18.8, "mean_absolute_difference_in_changes_between_members_as_percent_of_their_mean_size": 26.2}}}]}